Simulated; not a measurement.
{"formula": "MoO3", "space_group": "Pnma", "property": "the optical frequencies, with the atoms that move in each", "method": {"name": "lattice dynamics at Γ, starting from the crystal as relaxed in LAK", "program": "VASP 6.6.1", "run_in": "LAK", "as_run": ["VASP calculated the vibrations at Γ from displacements in LAK, for the relaxed crystal."], "in_general": "The harmonic frequencies at the zone centre of the primitive cell are calculated in the ground state's own method and magnetic order, for a metal or an insulator. They leave out the longitudinal shift, anharmonicity and the rest of the zone, so they can't show that a crystal is stable. Against 15 or more crystals' measurements, r²SCAN's and HSE06's highest frequency was typically 2 or 3% off, more if soft. Our DFT code gives the force constants, or VASP the forces on displaced atoms, from which our own scripts take them. The scripts impose the crystal's symmetry and the acoustic sum rule, and find the modes."}, "notes": ["VASP calculated the vibrations at Γ from displacements in LAK, for the relaxed crystal."], "structure": {"cell": {"a": 14.116, "b": 3.671, "c": 4.006}, "sites": [["Mo", "4c", 0.1048, 0.25, 0.0907], ["O", "4c", 0.0902, 0.25, 0.5193], ["O", "4c", 0.2223, 0.25, 0.0405], ["O", "4c", 0.4347, 0.25, 0.5017]], "relaxed_in": "LAK", "starting_structure": "a measured one from the Crystallography Open Database"}, "values": {"lowest_optical_vibration_at_Γ_in_cm⁻¹": 49, "highest_vibration_at_Γ_without_the_longitudinal_shift_in_cm⁻¹": 1050}, "notes_on_the_results": {"notes": ["Optical vibrations at Γ in cm⁻¹, each with the element that has the largest share of its kinetic energy: 49 (67% Mo), 50 (70% Mo), 55 (70% Mo), 72 (68% Mo), 90 (75% Mo), 104 (75% Mo), 119 (85% Mo), 130 (69% Mo), 136 (70% Mo), 196 (100% O), 206 (92% O), 206 (96% O), 215 (98% O), 228 (91% O), 238 (99% O), 244 (100% O), 247 (99% O), 257 (70% O), 274 (85% O), 279 (82% O), 287 (87% O), 336 (88% O), 337 (90% O), 344 (88% O), 345 (84% O), 360 (91% O), 362 (90% O), 367 (97% O), 376 (92% O), 434 (80% O), 471 (89% O), 472 (89% O), 485 (83% O), 497 (97% O), 498 (97% O), 615 (98% O), 615 (98% O), 819 (89% O), 826 (89% O), 827 (89% O), 831 (89% O), 998 (88% O), 1044 (85% O), 1046 (85% O), 1050 (85% O). In a polar crystal these are the transverse frequencies.", "Each element's frequency in cm⁻¹, if one of its atoms moved in every primitive cell, all in step, with the other atoms held, as a root mean square over sites and directions: Mo 328 and O 517. That leaves out the forces between an atom and its own copies, the nearest 3.7 Å away, so an atom that moved alone could be far faster. The root mean square of all the frequencies at Γ, with the three acoustic ones as zero, is 477 cm⁻¹."]}, "run_times": {"this_calculation": ["VASP, LAK forces in one displaced cell for Γ phonons, 16 runs (16 atoms, 50 k-points): 91 s to 3.7 min each on 16 vCPUs, summing to 40 min."]}}